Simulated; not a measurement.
{"formula": "NaNdS2", "space_group": "R-3m", "property": "electric field gradients and quadrupole couplings", "method": {"name": "r²SCAN", "program": "our DFT code", "known_error": "In our tests on 74 crystals, 83 quadrupole couplings of various elements lay typically 10% from the measured ones, and within 25% four times in five, though small ones can be far off."}, "notes": ["The gradients are for atoms at rest. Vzz is the tensor's principal value of largest size. A coupling is the size of eQVzz/h, for the isotope's tabulated quadrupole moment Q (Stone, IAEA, INDC(NDS)-0833, 2021).", "Any hyperfine field from the 4f moments of Nd is left out.", "The remaining notes are on the crystal's structure and ground state.", "Nd is calculated as trivalent, with its 4f electrons held in the core, so their moment and levels are left out. Its PAW file is pslibrary's, regenerated with an added f projector that was set by agreement with VASP.", "The gap in r²SCAN is usually too narrow, but the 4f levels that are left out, above all Pr's and Tb's, can really lie inside a wide gap, and make the real one narrower still."], "caution": "The crystal's structure or ground state is in some doubt; see the notes after the results.", "structure": {"cell": {"a": 4.123, "c": 19.941}, "sites": [["Na", "3a", 0, 0, 0], ["Nd", "3b", 0, 0, 0.5], ["S", "6c", 0, 0, 0.2452]], "relaxed_in": "r²SCAN", "starting_structure": "a calculated one from the Materials Project"}, "values": {"sites": {"Na": {"Vzz_1e21_V_per_m2": -0.02, "asymmetry": 0.0, "Vzz_axis": "along c", "isotope": "23Na", "quadrupole_coupling_size_MHz": 0.05, "highest_NQR_line_MHz": 0.025}, "Nd": {"Vzz_1e21_V_per_m2": null}, "S": {"Vzz_1e21_V_per_m2": -0.047, "asymmetry": 0.0, "isotope": "33S", "quadrupole_coupling_size_MHz": 0.08, "highest_NQR_line_MHz": 0.04}}}, "ground_state": {"method": "r²SCAN", "program": "our DFT code", "energy_above_hull_meV_per_atom": 0, "magnetic_order_without_4f_moments": "none"}, "notes_on_the_results": {"notes": ["In 10²¹ V/m², Vzz comes out as +3.27 (asymmetry 0.00) at Nd. That isn't given as a value, since the 4f electrons are frozen as a round shell, which leaves out their own gradient.", "The remaining notes are on the crystal's structure and ground state.", "Only estimates put some other structures of this formula higher, so one may still be lower. They rest partly on a stored DFT result in VASP's r²SCAN, shifted by a fit to the scale of our DFT code's r²SCAN, and partly on a structure that a learned potential relaxed, and DFT didn't."]}, "run_times": {"this_property": ["Our DFT code, r²SCAN single point with electric field gradients (4 atoms, 500 k-points): 5 s on 4 vCPUs (AMD EPYC)."]}}